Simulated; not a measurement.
{"formula": "Tl2CuCdF6", "space_group": "I4/mmm", "property": "band gap", "method": {"name": "HSE06, without phonons or spin–orbit coupling, but for the values that name the coupling", "program": "dft", "known_error": "In our tests on 44 magnetic insulators of 3d metals, HSE06 missed the measured gap, mostly an edge of absorption, by 0.7 eV on average, and was usually too wide."}, "notes": ["Whether the gap is direct is judged in the zone of the magnetic cell, which is twice as large as the crystal's primitive cell and folds its bands.", "Excitations within a partly filled d shell can absorb light far below this gap.", "That is with the moments along c, and is only an estimate, since a magnet's band edges may be other states in the two methods.", "The remaining notes are on the crystal's structure and ground state.", "r²SCAN can choose the wrong magnetic order, or give one to a crystal that really has none."], "structure": {"cell": {"a": 5.885, "c": 8.966}, "sites": [["Tl", "4d", 0, 0.5, 0.25], ["Cu", "2a", 0, 0, 0], ["Cd", "2b", 0, 0, 0.5], ["F", "4e", 0, 0, 0.2577], ["F", "8h", 0.2303, 0.2303, 0]], "relaxed_in": "r²SCAN", "starting_structure": "a calculated one from the Alexandria database"}, "values": {"band_gap_eV": 4.26, "gap_type": "direct", "least_direct_gap_eV": 4.26, "band_gap_with_spin_orbit_eV": 4.25, "sizes_of_the_largest_moments_within_atomic_spheres_μB": {"Cu": 0.83}}, "ground_state": {"method": "r²SCAN", "program": "dft", "energy_above_hull_meV_per_atom": 9, "band_gap_eV": 1.38, "band_gap_with_spin_orbit_eV": 1.38, "magnetic_order": "antiferromagnetic"}, "notes_on_the_results": {"notes": ["The gap with spin–orbit coupling is HSE06's, less the 0.01 eV that the coupling takes from the gap in r²SCAN on this structure."]}, "run_times": {"this_property": ["HSE06 single point (20 atoms, 32 k-points, spin-polarised): 33 s on 16 vCPUs (Intel Xeon)."]}}